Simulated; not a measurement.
{"formula": "YBiO4", "space_group": "P2/c", "property": "point defect", "of": {"defect": "Dy on Y's site"}, "method": {"name": "HSE06 supercell at one k-point, with the atoms held where r²SCAN left them after a search in PBEsol, and corrected for its size, with the 4f electrons of Dy held in the core, as many as Dy³⁺ has", "program": "VASP 6.6.1, with our DFT code for the band gap and the permittivities, and pydefect 0.10.1 for the correction", "known_error": "This sort of defect wasn't checked systematically, but donors' levels deeper than 0.1 eV were 0.3 eV from measured ones on average, and anion vacancies' 0.5 eV; any level at which the 4f shell of Dy gains or loses an electron is missing, and so is any charge that needs one."}, "notes": ["Charges from +4 to −2 were calculated, in a supercell of 72 atoms whose images lie 9.6 Å apart. There, at one mean-value k-point, away from Γ, VASP relaxed 22 defect structures with PBEsol, and then, with r²SCAN, the best at each charge that the defect held. A relaxation stops, often at its first step in the second functional, once it is predicted to gain under 4 meV more in the first or 8 meV in the second, and that gain is counted. One that runs out of steps may have up to 50 meV left. The size correction (after Kumagai and Oba) uses a static permittivity of 18 to 32 by axis.", "The 4f electrons of Dy are held in the core, so any band edge, level or trapping that they would bring is left out.", "An electron that might trap itself beside it wasn't sought. Only the nearest neighbours are listed, so longer bonds may be left out.", "The remaining notes are on the crystal's structure and ground state.", "The gap in r²SCAN is typically 20 to 30% too narrow, by our tests."], "caution": "Some of these results are doubtful; see the notes after them.", "structure": {"cell": {"a": 5.251, "b": 5.509, "c": 5.469, "beta": 94.39}, "sites": [["Y", "2e", 0, 0.2341, 0.25], ["Bi", "2f", 0.5, 0.7147, 0.25], ["O", "4g", 0.2442, 0.0593, 0.5709], ["O", "4g", 0.2529, 0.4508, 0.9779]], "relaxed_in": "r²SCAN", "starting_structure": "a calculated one, made by putting other elements into a structure from the Materials Project or the Crystallography Open Database and relaxing it with the learned potential PET-OMat"}, "values": {"host_band_gap_eV": 2.16, "stable_charges": null, "transition_levels": [{"charges": "+3/0", "above_valence_band_eV": null, "below_conduction_band_eV": null}]}, "ground_state": {"method": "r²SCAN", "program": "our DFT code", "energy_above_hull_meV_per_atom": 0, "magnetic_order": "none"}, "notes_on_the_results": {"notes": ["VASP then ran HSE06 on five of the defect's structures and on the perfect cell, with the atoms held. Those are the states that were stable in r²SCAN or might become so, and the hybrid hasn't tested any other charge. The valence-band top is the perfect cell's highest level, moved by r²SCAN's step from its k-point to the true top, and the gap of 2.2 eV is HSE06's by our DFT code. These values leave out spin–orbit coupling, which widens the ground state's gap by 0.03 eV.", "The study in r²SCAN has these doubts. The closed shell at a charge of +2 came out unstable beside a stable open one, from whose structure it wasn't started. So a lower form or spin of it may have been missed, and its energy and levels aren't settled. The hybrid ran only on its structures, so a level beside a charge of +2 isn't settled here either.", "As the Fermi level rises through the gap, the defect's charge seems to go from +3 to 0. (+3/0) isn't settled, and came out 0.67 eV above the valence-band top and 1.49 eV below the conduction-band bottom. It takes more than one electron at once (negative U), and there the charge +2 lies 0.81 eV higher and +1 lies 0.31 eV higher. No negative state was found to be stable in the gap.", "Counting from the valence-band top, the study from r²SCAN's energies, in the same gap, has (+3/0) at 0.66 eV. Not all of that study's levels are settled.", "At a charge of 0, it has 8 O at 2.30 to 2.46 Å, where Y had 8 O at 2.30 to 2.47 Å. At a charge of +3, with one unpaired electron and 92% of the atoms' spin on two O, it has 8 O at 2.22 to 2.39 Å, where Y had 8 O at 2.30 to 2.47 Å, and lies 0.4 Å off the site, and two O have formed a bond of 1.36 Å.", "At a charge of +3, HSE06 leaves a force of 1.6 eV/Å, net of any in the perfect cell, on an atom, so that state might gain up to some tenths of an eV by relaxing."]}, "run_times": {"this_property": ["Our DFT code, r²SCAN single point (12 atoms, 60 k-points): 5 s on 4 vCPUs (Intel Xeon 6975P-C).", "Our DFT code, HSE06 single point with band energies (12 atoms, 90 k-points, bands at 1 k-point): 70 s on 16 vCPUs (AMD EPYC).", "Our DFT code, r²SCAN single point with band energies (12 atoms, 126 k-points, bands at 4 k-points): 10 s on 4 vCPUs (AMD EPYC).", "Our DFT code, r²SCAN DFPT Γ-point phonons, permittivity and Born charges with their ground state (12 atoms, 150 k-points, further k-points of its own for the field's response): 2.1 min on 16 vCPUs (AMD EPYC).", "pydefect, finite-size charge corrections, 34 runs: 2 to 6 s each on 4 vCPUs, summing to 1.8 min.", "Its runs, timed or not, include those on the perfect crystal, and the semilocal search for the defect's structures."]}}